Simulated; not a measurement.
{"formula": "V2O5", "space_group": "C2/m", "property": "point defect", "of": {"defect": "C on O's site", "site": ["O", "2a", 0, 0, 0]}, "method": {"name": "r²SCAN+rVV10 supercell at one k-point, searched from several starting structures in PBEsol, corrected for its size, and set against HSE06's band edges", "program": "VASP 6.6.1, with our DFT code for the band edges and the permittivity, and pydefect 0.10.1 for the correction", "known_error": "Twenty-four acceptors' levels were 0.26 eV from measured ones on average, and mostly too deep; formation energies were 0.5 eV off for Schottky and Frenkel pairs, nearly all in halides, and a like calculation of neutral oxygen vacancies was 0.8 eV off."}, "notes": ["Charges from +4 to −2 were calculated, in a supercell of 70 atoms whose images lie 10.4 Å apart. There, at one mean-value k-point, away from Γ, VASP relaxed 22 defect structures with PBEsol, and then, with r²SCAN+rVV10, the best at each charge that the defect held. A relaxation stops, often at its first step in the second functional, once it is predicted to gain under 4 meV more in the first or 8 meV in the second, and that gain is counted. One that runs out of steps may have up to 50 meV left. The size correction (after Kumagai and Oba) uses a static permittivity of 5 to 25 by axis. Of three sites it is on the one that is lowest at a charge of −2, by 0.25 and 0.95 eV in PBEsol. Its other charges were started only there, and on another site its levels may differ.", "The remaining notes are on the crystal's structure and ground state.", "The gap in r²SCAN+rVV10 is typically 20 to 30% too narrow, by our tests."], "caution": "Some of these results are doubtful; see the notes after them.", "structure": {"cell": {"a": 11.509, "b": 3.539, "c": 4.241, "beta": 90.38}, "sites": [["V", "4i", 0.1483, 0, 0.1091], ["O", "2a", 0, 0, 0], ["O", "4i", 0.1467, 0, 0.4811], ["O", "4i", 0.3186, 0, 0.9988]], "relaxed_in": "r²SCAN+rVV10", "starting_structure": "a calculated one from the Materials Project"}, "values": {"stable_charges": null, "transition_levels": null, "formation_energy_with_fermi_level_at_valence_band_top_eV": null, "formation_energy_with_fermi_level_in_mid_gap_eV": null}, "ground_state": {"method": "r²SCAN+rVV10", "program": "our DFT code", "energy_above_hull_meV_per_atom": 15, "magnetic_order": "none"}, "notes_on_the_results": {"notes": ["The band edges are HSE06's, by our DFT code, 3.1 eV apart. Aligned by the mean electrostatic potential, HSE06's valence-band top lies 0.67 eV below r²SCAN+rVV10's, and its conduction-band bottom 0.59 eV above r²SCAN+rVV10's, whose gap is 1.87 eV with the supercell's settings. Unless it is said below, a deep level stays put while those edges move, so its depth changes by that edge's shift.", "The defect's levels aren't settled, since at a charge of −1 the whole cell rearranged. Started from the same rearrangement, the perfect supercell gains nothing that matters in PBEsol, so the rearrangement is the defect's own, and reaches too far for this cell.", "The study goes on without counting those runs of the defect, so none of the numbers below is settled. That leaves no calculated state at a charge of −1, though one there may be stable. It may lie far lower, so any formation energy below may be far too high, and any charge beyond those that were calculated is a guess. As the Fermi level rises through the gap, the defect's charge goes from +4 to +3, then +2, then +1, then 0. (+4/+3) lies 1.77 eV above the valence-band top and 1.37 eV below the conduction-band bottom. (+3/+2) isn't settled: at a charge of +2, a further electron may well be held like the one before it, but this method can't show by how much. (+2/+1) isn't settled: at a charge of +2, a further electron may well be held like the one before it, but this method can't show by how much. (+1/0) isn't settled: at a charge of +1, a further electron may well be held like the one before it, but this method can't show by how much. It isn't known whether the defect can turn negative.", "At a charge of +3, with one unpaired electron and 75% of the atoms' spin on one V, it has 2 O at 1.25 to 1.29 Å, where O had 2 V at 1.77 Å (of which 2 V are now 2.08 to 2.92 Å away), and lies 1.3 Å off the site, and one O atom has moved 1.4 Å towards the defect's site. At a charge of +4, it has 2 O at 1.26 to 1.29 Å, where O had 2 V at 1.77 Å (of which 2 V are now 2.08 to 2.95 Å away), and lies 1.3 Å off the site, and one O atom has moved 1.4 Å towards the defect's site.", "Formation energy, not settled: 1.95 eV with the Fermi level in mid-gap (−4.32 eV at the valence-band top and 6.22 eV or less at the conduction-band bottom), with chemical potentials, counted from the elements at 0 K, of −2.01 eV for C and −1.07 eV for O, in equilibrium with solid V₃O₇ from the Materials Project and solid CO₂ from the Materials Project. By these energies the crystal can't form from O₂ at 1000 K and 1 bar (−1.10 eV for O), so the growth that needs the least of that gas is taken, whether or not it is the best. Where the energy is below zero, the defect would form until it had moved the Fermi level.", "At a charge of +3 the defect can capture a hole from the valence-band top, which frees 1.77 eV. Its luminescence isn't settled, since its levels aren't, so these numbers are only for information. The atoms then move, by 1.2 amu^½ Å in mass-weighted distance, and give 0.74 eV to phonons, so the emission peaks at 1.03 eV. Of that relaxation, 0.39 eV is the correction for the cell's size, mostly for the ions' polarisation beyond it. The motion and its forces are only those within the cell. By the forces that set off that motion, the phonons' mean energy is 94 meV, and so the Huang–Rhys factor is 7.8. That makes the band 0.62 eV wide at half its height in the cold, and 0.64 eV at 300 K. The two states' parabolas cross 0.36 eV up, which is the classical barrier to capture without light. Any error in HSE06's gap passes into these energies.", "At a charge of +2, +1 and −1 at least one starting structure didn't settle, or rearranged the whole cell, and is left out.", "These further numbers aren't settled. By r²SCAN+rVV10's own states, at +4, +3, +2, +1 and 0, the metastable (+1/0) lies 0.73 eV below the conduction-band bottom, the metastable (+2/+1) lies 0.32 eV below the conduction-band bottom, (+3/0) lies 0.04 eV below the conduction-band bottom and (+3/+2) lies 0.94 eV inside the conduction band.", "No charge more positive than +4 was calculated, though it may reach one, so a level may be missing, and the formation energy too high. Only the nearest neighbours are listed, so longer bonds may be left out.", "The remaining notes are on the crystal's structure and ground state.", "The crystal's relaxation began in space group P-1 with 14 atoms in the primitive cell, and ended within 0.03 Å of the higher symmetry of space group C2/m.", "The crystal lies 15 meV per atom above another structure of this formula, one from our own calculations in space group P4/n."]}, "run_times": {"this_property": ["Our DFT code, r²SCAN single point, 2 runs (7 atoms): 4 s (120 k-points) and 8 s (480 k-points) on 4 vCPUs (AMD EPYC).", "Our DFT code, r²SCAN single point with band energies, 3 runs (7 atoms): from 4 s (192 k-points, bands at 4 k-points) to 7 s (120 k-points, bands at 165 k-points) on 4 vCPUs, summing to 16 s.", "Our DFT code, HSE06 single point with band energies (7 atoms, 120 k-points, bands at 3 k-points): 30 s on 16 vCPUs (AMD EPYC).", "Our DFT code, r²SCAN DFPT Γ-point phonons, permittivity and Born charges with their ground state (7 atoms, 200 k-points, further k-points of its own for the field's response): 40 s on 4 vCPUs (Intel Xeon 6975P-C).", "pydefect, finite-size charge corrections, 28 runs: 2 to 3 s each on 4 vCPUs (AMD EPYC), summing to 70 s.", "Its runs, timed or not, include those on the perfect crystal, and any on an element, but not those behind its hull of competing phases."]}}